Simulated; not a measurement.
{"film": "amorphous In–Zn oxide (In:Zn = 2:1)", "defect": "one added H", "method": "Plane-wave PAW DFT in VASP 6.6.1, with the potentials In_d, Ga_d_GW, Zn, O and H, at 450 eV, in a periodic amorphous cell of about 72 metal atoms, made self-consistent at the one k-point (¼, ¼, ¼). Each run begins with a rough one in PBEsol, which in a charged cell gives a BRMIX warning, as it starts from neutral atoms. Every run is a single point at a structure that r²SCAN relaxed in our DFT code, in a cell that a learned potential had quenched. A defect's structure is a minimum from a search about one site. It needn't be the lowest there, nor its charge the stable one. The cell has one defect for about 100 O, and a uniform background cancels any charge. Its O are matched to the perfect film's by the least movement, which also names any vacant site, and a distance from the defect is from the nearest of that site and its H. r²SCAN and LAK are meta-GGAs, and HSE06 is a screened hybrid. A quadrupole coupling, as NMR sees it, is C_Q = eQV_zz/h, where V_zz is the largest principal value in size of the electric field gradient at the nucleus, with the atoms at rest and no spin. η is that tensor's asymmetry, from 0 to 1, and near 1 the sign of C_Q means little. Q is 2.85783 for ²H, −25.58 for ¹⁷O, 772 for ¹¹⁵In, 107 for ⁷¹Ga and 122 for ⁶⁷Zn, in mb (Pyykkö, Mol. Phys. 116, 1328, 2018), the last good to 8%. The cores are frozen, so their polarisation is left out. The atoms described are any H, any hydroxyl's O, the nearest metal to any H on metal and, where electrons are trapped, the nearby metal or pair of metals whose spheres gain most s electrons in r²SCAN. Beside an H, those must also match the metals that hold the electrons in our DFT code. If that leaves no O or no metal, the most changed one is added, which is that within 4 Å whose 1s level the defect moves most, up or down. In, Ga and Zn count as bonded to O within 2.65, 2.35 and 2.5 Å, and to H within 2.45, 2.2 and 2.25, and H to O within 1.3.", "film's_making": "The film is modelled by 8 cubic, periodic and stoichiometric cells of 168 atoms, with no surface and no hydrogen of their own. A learned potential cooled each from a melt, at 30 K/ps from 1,900 to 700 K, at no pressure. Most compositions were cooled more slowly, but those like this one then tend to crystallise. r²SCAN relaxed the cells to zero pressure, though a cube keeps a shear stress of about 1 GPa, and aged them: it put a vacancy (neutral, and +2) or a proton at each O, or a hydride beside each metal atom, relaxed, undid that and relaxed again, and kept any form that was over 0.04 eV lower with no O–O or metal–metal bond. A wider search can still find lower ones. A sputtered or ALD film isn't made so, and its structure may differ.", "known_errors": "Against PySCF's r²SCAN with all electrons in 11 small molecules, the gradients at In, Ga and Zn were on average 10 to 12% too small with the usual potentials, and 2 to 4% with semicore ones, which free the next s and p shells. With either they were about 4% too small at O, and 3% too large at H. In four cells of amorphous InGaZnO₄, semicore potentials raised In's by 10%, Ga's by 9% and Zn's by 4%. No value here is corrected for that. In five defects' cells with the usual potentials, a cutoff of 600 eV or four k-points moved an element's in r²SCAN by under 1% on average. No larger cell was tried, and no second code has repeated a film.", "lab_check": "Against seven measured couplings of Zn, Ga and O in crystalline oxides and hydroxides, r²SCAN's median miss was 20%, which misses our bar of 15%, LAK's 20% and HSE06's 18%. r²SCAN's were 20 to 26% too small at three Ga, 43% at the one Zn, and up to 17% too large at three O. With semicore potentials, which we tried afterwards, its median miss was 18%. We found none at In or H, or in a film.", "series": "Quadrupole couplings: added H atoms in amorphous In–Zn oxide (In:Zn = 2:1)", "cell": {"name": "cell 8, site 73", "atoms_with_no_defect": "In48 Zn24 O96", "side_Å": 13.08, "film's_density_g/cm³": 6.48}, "charge": "−1", "hydrogen_is": "a hydroxyl", "atoms_within_4_Å_of_the_defect_or_described_below,_by_their_numbers_in_this_cell,_xyz_in_Å": "H 168: 0.00 0.00 0.00; O 73: -0.15 -0.10 -0.96; O 135: 0.85 -0.22 1.85; Zn 64: -0.23 -1.86 1.37; Zn 58: 0.57 1.47 -1.87; O 149: 0.92 2.45 -0.14; O 90: 0.85 -2.49 -0.05; Zn 55: -1.93 -0.20 -1.81; In 34: 2.21 1.23 1.00; O 127: -1.98 -1.30 1.87; In 28: 0.64 -2.16 -2.04; Zn 62: -2.73 0.52 1.55; O 159: -1.43 1.83 2.28; O 115: -3.22 0.36 -0.39; O 114: 3.33 0.34 -0.59; O 140: -0.80 -1.15 -3.24; In 45: -0.76 3.38 0.95; In 46: 0.19 0.87 3.56; O 107: 1.67 0.66 -3.28; Zn 61: 3.09 -0.34 -2.38; Zn 63: 2.34 -1.29 2.90; In 37: -0.29 -3.95 3.12", "about_this_form": ["A wider search in r²SCAN has since found a lower form at this site and charge.", "In r²SCAN this form's highest filled level lies over the conduction edge or within 0.3 eV of it, so in a larger cell the band may take its electrons.", "Its H is bonded as at charge +1, and metals nearby trap the two further electrons. Except in Ga-rich films with no In, such forms nearly always lie over their site's form at +1 in HSE06, even with the Fermi level at the conduction edge."], "nuclei": [{"nucleus": "²H of atom 168", "is": "a hydroxyl's H", "neighbours_(and_how_many_O_each_metal_has)": "nearest O at 0.973 and 2.04 Å; its O has Zn at 1.96 Å (4 O), Zn at 1.97 Å (4 O), In at 2.46 Å (5 O)", "C_Q_MHz": {"r²SCAN": 0.268, "LAK": 0.268, "HSE06": 0.269}, "η": {"r²SCAN": 0.06, "LAK": 0.06, "HSE06": 0.06}}, {"nucleus": "¹⁷O of atom 73", "is": "a hydroxyl's O", "neighbours_(and_how_many_O_each_metal_has)": "Zn at 1.96 Å (4 O), Zn at 1.97 Å (4 O), In at 2.46 Å (5 O); H at 0.973 Å", "from_the_defect_Å": 0.97, "in_the_perfect_film": "Zn at 1.93 Å (4 O), Zn at 1.93 Å (4 O), Zn at 2.02 Å (4 O), In at 2.27 Å (5 O)", "moved_from_there_Å": 0.14, "in_the_perfect_film_in_r²SCAN": {"C_Q_MHz": 1.94, "η": 0.98}, "C_Q_MHz": {"r²SCAN": -6.19, "LAK": -6.41, "HSE06": -6.27}, "η": {"r²SCAN": 0.26, "LAK": 0.24, "HSE06": 0.26}}, {"nucleus": "¹¹⁵In of atom 37", "is": "a metal with a share of the trapped electrons", "neighbours": "O at 2.06, 2.14, 2.21 and 2.24 Å; nearest metal Zn at 2.73 Å", "from_the_defect_Å": 5.04, "in_the_perfect_film": "O at 2.02, 2.08, 2.11, 2.12 and 2.24 Å; nearest metal Zn at 2.85 Å", "moved_from_there_Å": 1.05, "s_electrons_gained_in_r²SCAN": 0.1, "in_the_perfect_film_in_r²SCAN": {"C_Q_MHz": 352, "η": 0.63}, "C_Q_MHz": {"r²SCAN": 128, "LAK": 125, "HSE06": 133}, "η": {"r²SCAN": 0.66, "LAK": 0.7, "HSE06": 0.7}}, {"nucleus": "⁶⁷Zn of atom 64", "is": "a metal with a share of the trapped electrons", "neighbours": "O at 1.89, 1.90 and 2.01 Å; nearest metal In at 2.73 Å", "from_the_defect_Å": 2.32, "in_the_perfect_film": "O at 1.90, 1.91, 1.95 and 2.02 Å; nearest metal In at 3.09 Å", "moved_from_there_Å": 0.85, "s_electrons_gained_in_r²SCAN": 0.06, "in_the_perfect_film_in_r²SCAN": {"C_Q_MHz": -19.7, "η": 0.97}, "C_Q_MHz": {"r²SCAN": -30.4, "LAK": -30.0, "HSE06": -31.7}, "η": {"r²SCAN": 0.88, "LAK": 0.83, "HSE06": 0.7}}], "other_atoms_within_4_Å": {"columns": "the atom (and its neighbours), its distance from the defect in Å, C_Q in MHz in the perfect film in r²SCAN, the same here in r²SCAN, LAK and HSE06, and η here in r²SCAN", "rows": ["O 135 (In2Zn2) 2.05 1.34 -2.00 -1.86 2.07 0.92", "Zn 58 (4 O) 2.44 32.7 35.7 36.1 35.8 0.32", "O 149 (In3Zn) 2.62 2.23 2.42 2.25 2.58 0.16", "O 90 (InZn2) 2.63 4.70 -5.45 -5.06 -5.69 0.95", "Zn 55 (4 O) 2.65 35.7 31.2 31.8 31.6 0.17", "In 34 (6 O) 2.72 157 136 136 145 0.63", "O 127 (Zn4) 3.02 2.40 2.17 2.07 2.08 0.84", "In 28 (5 O) 3.04 182 -189 -191 -208 0.46", "Zn 62 (4 O) 3.18 11.0 13.0 13.3 13.0 0.79", "O 159 (In3Zn) 3.25 1.83 1.92 1.90 1.90 0.97", "O 115 (InZn3) 3.26 2.47 2.63 2.63 2.66 0.41", "O 114 (In3Zn) 3.40 -1.58 -1.52 -1.38 -1.63 0.76", "O 140 (In3Zn) 3.53 2.57 2.89 2.77 3.00 0.73", "In 45 (6 O) 3.60 214 214 212 224 0.68", "In 46 (6 O) 3.67 -340 -328 -327 -347 0.69", "O 107 (In2Zn2) 3.74 1.79 -1.62 -1.52 -1.76 0.89", "Zn 61 (4 O) 3.92 15.7 -15.8 -16.0 -16.4 0.83", "Zn 63 (4 O) 3.94 21.4 22.9 23.4 23.3 0.39"]}, "run_times": ["r²SCAN ground state, with core levels and field gradients, in VASP, 2 runs (168 to 169 atoms): 453 to 753 s each on 16 vCPUs (AMD EPYC, Intel Xeon).", "LAK ground state, with core levels and field gradients, in VASP (169 atoms): 690 s on 16 vCPUs (Intel Xeon).", "HSE06 ground state, with core levels and field gradients, in VASP (169 atoms): 2,186 s on 16 vCPUs (Intel Xeon)."]}